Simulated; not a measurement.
{"material": "amorphous SiO₂/largely crystalline HfO₂ with an oxide layer of 75% Dy and 25% Lu", "family": "dipole layers between amorphous silica and largely crystalline hafnia", "design": {"dopant": "Dy", "codopant": "Lu", "share": 25}, "added_cations_1e14_per_cm2": {"Dy": 5.44, "Lu": 1.81}, "method": "Learned potentials made this structure. NEP89 quenched the two films, and PET-MAD relaxed them, and then, with every mass set to 25 u, melted the middle of the stack at 5000 K, held it at 3200 K for 4.5 ps, cooled it to 1400 K in 9 ps and then to 100 K, and relaxed it. r²SCAN in our DFT code at 500 eV (PAW, Γ point, dipole correction) then relaxed it for up to 12 steps, towards 0.12 eV/Å. Atoms tagged 0 stayed where the potentials put them, and those tagged 2 moved as one body. The undoped stacks' and crystalline oxides' values were calculated beforehand in our DFT code, with the same PAW files. A threshold shift is the vacuum step of a blank, which is the same stack with a layer of HfO₂, less this stack's. The learned potential is poor for open 4f shells, so it melted Y in place of Dy, and only the DFT relaxation tells the two apart. There Dy is trivalent, with its 4f electrons held in the core, so their levels are left out of the gap.", "check_against_measurements": "This method missed its check: for six elements, differences between mean shifts were 0.32 V off, where 0.25 was allowed and predicting no change gives 0.44. That supports a large change's direction, and not its size. The other quantities are unchecked. Measured with Dy alone, in other stacks: about −0.25 V from a 1 nm cap, of which an unknown share reached the interface (Van Elshocht et al., Journal of Vacuum Science and Technology B 27, 209, 2009). No measured shift was compared for Lu.", "limits": "There is no silicon channel, gate metal or fixed charge, and the layer was put at the interface by hand. The potentials have no explicit long-range electrostatics. PET-MAD's energies favour large dipoles more than r²SCAN's do, so it probably exaggerates differences between layers. The slab's free faces can set its gap. The melt's height is fixed by an assumed volume for each oxide, which the added thickness mostly repeats.", "note": "This is one small glass. Its step scatters from glass to glass by 0.6 to 1.2 V, depending on the layer, so only the mean of many is a prediction. A state's shares are as our DFT code divides it among the atoms, and another division would give other shares.", "caution": "Some of these results are doubtful; see the notes after them.", "zero_of_the_shifts": "The blank only adds HfO₂ to HfO₂, which should shift nothing, yet its vacuum step lies 0.26 ± 0.05 V from that of the stack with no layer, for an unknown cause. So the zero of these shifts is unsure by about that much, and those from the blank were mostly more negative than the measured ones.", "threshold_shift_of_all_cells_V": {"mean": -0.38, "standard_error": 0.07, "cells": 128, "mean_from_the_stack_with_no_layer": -0.116}, "r2SCAN": {"vacuum_step_hafnia_less_silica_eV": -0.924, "slab_gap_eV": 4.138, "highest_filled_state_shares": {"O": 0.94, "Si": 0.01, "Hf": 0.02, "Dy": 0.02, "Lu": 0.0}, "lowest_empty_state_shares": {"O": 0.58, "Si": 0.04, "Hf": 0.24, "Dy": 0.12, "Lu": 0.03}, "threshold_shift_V": -0.753, "largest_force_left_eV_per_angstrom": 0.085, "dopants": {"Dy": {"effective_coordination_number": 5.27, "oxygen_bond_angstrom": 2.263, "share_of_its_oxygens_on_Si": 0.52, "share_of_its_oxygens_on_Hf": 0.44}, "Lu": {"effective_coordination_number": 5.24, "oxygen_bond_angstrom": 2.241, "share_of_its_oxygens_on_Si": 0.5, "share_of_its_oxygens_on_Hf": 0.5}}, "Si_O_Si_bridges": 40, "oxygens_on_one_Si": 16, "O_O_bonds": 0}, "structure_from_the_learned_potentials": {"cell_angstrom": [10.5, 10.5, 29.0], "elements": "O O O O Si O O Si Si Si O O Si O O O O Si Si O O O O O Si Si O Si O O O O O Si Si Si O Si Si Si Si O O O O O O Si O O O O O O O O O O Si Si Si O O Si O O Si O O O Si O O O Hf O O Hf O O O Hf O O Hf O Hf Hf O O O O Hf Hf Hf O O O Hf Hf O O O O O O O Hf Hf Hf Hf O O Hf Hf O O O O Hf O O Hf Hf O Hf O Hf O O O Hf O O O O O O Hf O O O O O O Dy O O O Lu O O Dy O O Dy Dy Lu O O O Dy Dy O", "tags": "01001011111001110110111010011010100000000111001001101010000100000110111021211212122221222112111221122222221111111222111112112112121212122222121111111111111111111111", "positions_angstrom": [[6.782, 2.084, 7.446], [7.694, 8.802, 13.046], [2.41, 1.189, 8.243], [6.141, 0.869, 5.206], [1.332, 2.629, 12.964], [6.708, 7.78, 6.475], [5.852, 9.495, 11.212], [9.382, 2.322, 11.165], [10.23, 4.896, 9.702], [6.624, 8.315, 11.925], [2.644, 2.632, 11.974], [4.824, 8.987, 5.327], [7.979, 6.825, 6.893], [5.303, 1.046, 12.632], [0.936, 5.496, 10.626], [8.845, 5.687, 10.141], [10.348, 5.186, 8.128], [2.462, 0.322, 9.693], [8.723, 7.325, 9.804], [9.706, 1.882, 7.848], [1.365, 0.329, 10.868], [5.679, 7.132, 12.429], [10.06, 3.378, 10.124], [5.014, 4.557, 7.643], [5.328, 0.514, 11.089], [10.426, 5.354, 6.513], [1.465, 5.712, 6.061], [4.627, 3.169, 16.439], [2.267, 9.25, 9.196], [2.702, 5.34, 8.338], [8.03, 2.927, 11.805], [10.083, 3.88, 5.956], [10.43, 2.045, 12.39], [9.359, 0.531, 8.683], [7.016, 2.098, 5.833], [4.957, 0.007, 5.934], [5.346, 5.989, 5.384], [6.513, 0.741, 8.303], [1.21, 9.049, 7.966], [5.143, 7.518, 5.994], [9.977, 2.309, 6.302], [5.083, 5.738, 9.928], [10.27, 8.686, 13.754], [5.489, 7.037, 15.563], [9.336, 6.486, 6.017], [7.905, 10.429, 8.322], [3.861, 0.495, 10.439], [2.366, 6.455, 7.211], [0.948, 1.643, 5.967], [7.384, 7.533, 10.692], [6.191, 1.17, 9.851], [7.331, 5.355, 7.082], [9.932, 8.127, 10.435], [8.602, 1.874, 5.493], [3.651, 3.58, 9.807], [1.222, 7.476, 7.757], [6.362, 3.542, 5.433], [3.753, 7.246, 6.857], [2.174, 0.802, 6.647], [1.612, 5.461, 12.095], [5.979, 4.816, 6.363], [10.334, 9.829, 8.242], [5.356, 10.391, 7.532], [4.13, 4.898, 8.959], [1.809, 9.721, 6.619], [1.565, 6.924, 12.791], [3.754, 3.659, 11.41], [3.577, 0.885, 5.827], [9.256, 0.954, 10.261], [3.221, 5.144, 12.016], [8.733, 8.51, 14.282], [8.545, 7.534, 8.212], [7.594, 5.722, 21.967], [0.885, 5.158, 19.065], [2.342, 6.842, 22.264], [9.392, 2.008, 20.185], [7.208, 6.594, 17.9], [9.344, 1.59, 22.265], [3.281, 10.435, 16.378], [7.592, 8.249, 21.775], [7.501, 1.555, 18.004], [4.092, 4.258, 23.364], [4.084, 3.001, 21.781], [5.842, 8.214, 23.727], [2.342, 1.593, 22.265], [5.831, 1.771, 20.124], [5.844, 6.84, 22.259], [4.092, 9.507, 23.362], [2.345, 5.408, 23.794], [0.999, 4.299, 13.086], [3.923, 8.923, 14.319], [0.589, 8.248, 21.778], [7.71, 7.789, 19.477], [4.203, 3.178, 19.69], [3.584, 8.424, 19.674], [5.846, 5.406, 23.787], [0.59, 2.999, 21.783], [2.585, 6.087, 15.443], [5.73, 0.49, 18.406], [5.843, 1.59, 22.264], [9.343, 2.963, 23.735], [2.34, 8.215, 23.733], [5.842, 0.154, 23.79], [2.344, 0.156, 23.791], [4.092, 0.476, 21.972], [7.592, 2.998, 21.78], [3.586, 4.758, 18.652], [0.56, 7.372, 19.06], [7.639, 2.864, 19.572], [5.402, 5.856, 18.355], [9.616, 2.974, 16.675], [7.096, 9.659, 19.07], [9.37, 8.671, 18.348], [0.592, 9.504, 23.362], [7.593, 9.503, 23.361], [9.343, 0.153, 23.792], [5.108, 2.218, 15.203], [2.344, 2.18, 19.983], [6.05, 9.958, 16.701], [8.515, 10.169, 17.34], [9.348, 6.843, 20.145], [7.593, 0.474, 21.973], [1.89, 4.906, 17.128], [4.583, 8.731, 16.223], [9.342, 8.212, 23.73], [0.463, 3.335, 19.639], [0.888, 6.888, 17.179], [7.594, 4.256, 23.36], [9.996, 0.942, 17.019], [9.342, 5.406, 23.789], [4.196, 7.591, 17.944], [0.593, 4.255, 23.367], [2.311, 6.992, 20.18], [5.842, 2.966, 23.732], [1.748, 9.12, 18.933], [0.593, 0.472, 21.972], [0.595, 5.72, 21.974], [2.341, 2.965, 23.737], [9.345, 6.839, 22.26], [4.084, 8.25, 21.778], [9.059, 3.785, 18.425], [4.092, 5.724, 21.972], [5.737, 7.104, 20.058], [4.017, 10.318, 19.144], [8.437, 9.51, 15.501], [4.097, 6.668, 13.896], [6.044, 4.275, 19.542], [0.223, 4.54, 15.991], [5.624, 4.441, 16.745], [7.194, 5.56, 15.535], [4.574, 2.228, 17.847], [8.717, 6.949, 14.812], [6.583, 5.28, 11.391], [6.494, 4.91, 13.685], [5.261, 3.558, 11.898], [0.74, 8.973, 11.79], [6.678, 2.751, 13.59], [3.69, 0.73, 14.361], [8.132, 3.384, 15.427], [3.119, 3.59, 16.193], [1.083, 2.815, 17.814], [0.531, 6.637, 14.979], [2.054, 0.629, 18.003], [1.828, 1.723, 14.185]]}, "structure_after_r2SCAN": {"cell_angstrom": [10.5, 10.5, 29.0], "elements": "O O O O Si O O Si Si Si O O Si O O O O Si Si O O O O O Si Si O Si O O O O O Si Si Si O Si Si Si Si O O O O O O Si O O O O O O O O O O Si Si Si O O Si O O Si O O O Si O O O Hf O O Hf O O O Hf O O Hf O Hf Hf O O O O Hf Hf Hf O O O Hf Hf O O O O O O O Hf Hf Hf Hf O O Hf Hf O O O O Hf O O Hf Hf O Hf O Hf O O O Hf O O O O O O Hf O O O O O O Dy O O O Lu O O Dy O O Dy Dy Lu O O O Dy Dy O", "tags": "01001011111001110110111010011010100000000111001001101010000100000110111021211212122221222112111221122222221111111222111112112112121212122222121111111111111111111111", "positions_angstrom": [[6.782, 2.084, 7.446], [7.577, 9.089, 12.794], [2.41, 1.189, 8.243], [6.141, 0.869, 5.206], [1.236, 2.795, 12.981], [6.708, 7.78, 6.475], [5.698, 9.49, 10.968], [9.388, 2.383, 11.094], [10.248, 4.927, 9.69], [6.546, 8.404, 11.751], [2.722, 2.672, 12.187], [4.824, 8.987, 5.327], [7.979, 6.825, 6.893], [5.391, 1.094, 12.527], [0.972, 5.606, 10.507], [8.874, 5.721, 10.154], [10.348, 5.186, 8.128], [2.45, 0.396, 9.683], [8.75, 7.353, 9.79], [9.706, 1.882, 7.848], [1.345, 0.516, 10.824], [5.666, 7.21, 12.31], [10.163, 3.4, 10.089], [5.014, 4.557, 7.643], [5.32, 0.556, 11.013], [10.426, 5.354, 6.513], [1.465, 5.712, 6.061], [4.462, 3.608, 16.004], [2.217, 9.295, 9.248], [2.702, 5.34, 8.338], [8.023, 3.035, 11.617], [10.083, 3.88, 5.956], [10.386, 2.14, 12.365], [9.359, 0.531, 8.683], [7.016, 2.098, 5.833], [4.957, 0.007, 5.934], [5.346, 5.989, 5.384], [6.513, 0.741, 8.303], [1.21, 9.049, 7.966], [5.143, 7.518, 5.994], [9.977, 2.309, 6.302], [5.045, 5.788, 9.894], [10.194, 8.984, 13.467], [5.381, 7.3, 15.263], [9.336, 6.486, 6.017], [7.905, 10.429, 8.322], [3.825, 0.631, 10.439], [2.366, 6.455, 7.211], [0.948, 1.643, 5.967], [7.385, 7.592, 10.602], [6.188, 1.232, 9.811], [7.331, 5.355, 7.082], [9.957, 8.171, 10.377], [8.602, 1.874, 5.493], [3.606, 3.606, 9.847], [1.222, 7.476, 7.757], [6.362, 3.542, 5.433], [3.753, 7.246, 6.857], [2.174, 0.802, 6.647], [1.596, 5.583, 11.983], [5.979, 4.816, 6.363], [10.334, 9.829, 8.242], [5.356, 10.391, 7.532], [4.13, 4.898, 8.959], [1.809, 9.721, 6.619], [1.565, 7.075, 12.616], [3.753, 3.723, 11.448], [3.577, 0.885, 5.827], [9.256, 0.978, 10.25], [3.191, 5.218, 11.983], [8.646, 8.909, 14.01], [8.545, 7.534, 8.212], [7.423, 6.216, 21.501], [0.748, 5.592, 18.716], [2.171, 7.336, 21.798], [9.211, 2.467, 19.735], [7.104, 7.014, 17.485], [9.173, 2.084, 21.799], [3.279, 10.786, 16.007], [7.421, 8.743, 21.309], [7.324, 1.99, 17.55], [3.921, 4.752, 22.898], [3.913, 3.495, 21.314], [5.672, 8.708, 23.26], [2.171, 2.087, 21.799], [5.669, 2.236, 19.63], [5.673, 7.334, 21.792], [3.921, 10.001, 22.895], [2.174, 5.902, 23.327], [0.914, 4.434, 12.911], [3.77, 9.206, 13.902], [0.418, 8.742, 21.311], [7.536, 8.266, 19.043], [4.062, 3.637, 19.243], [3.442, 8.916, 19.227], [5.675, 5.9, 23.321], [0.42, 3.493, 21.316], [2.484, 6.643, 15.254], [5.537, 0.94, 17.862], [5.673, 2.084, 21.797], [9.172, 3.457, 23.269], [2.169, 8.709, 23.267], [5.672, 0.648, 23.324], [2.173, 0.65, 23.325], [3.921, 0.97, 21.505], [7.421, 3.492, 21.313], [3.461, 5.232, 18.193], [0.395, 7.877, 18.717], [7.478, 3.323, 19.088], [5.268, 6.327, 17.869], [9.663, 3.362, 16.261], [6.902, 10.123, 18.605], [9.21, 9.151, 17.976], [0.422, 9.998, 22.896], [7.422, 9.997, 22.894], [9.173, 0.647, 23.326], [4.953, 2.568, 14.851], [2.192, 2.632, 19.554], [5.977, 10.333, 16.219], [8.4, 10.656, 16.98], [9.167, 7.304, 19.709], [7.422, 0.968, 21.507], [1.794, 5.387, 16.797], [4.516, 9.078, 15.79], [9.171, 8.706, 23.264], [0.323, 3.764, 19.202], [0.707, 7.348, 16.869], [7.424, 4.75, 22.894], [9.98, 1.347, 16.79], [9.171, 5.9, 23.323], [4.07, 8.068, 17.518], [0.422, 4.749, 22.9], [2.175, 7.472, 19.725], [5.671, 3.46, 23.265], [1.602, 9.619, 18.514], [0.422, 0.966, 21.506], [0.424, 6.214, 21.507], [2.171, 3.459, 23.271], [9.174, 7.333, 21.794], [3.913, 8.744, 21.311], [8.968, 4.186, 17.946], [3.921, 6.218, 21.506], [5.57, 7.563, 19.593], [3.886, 10.798, 18.736], [8.43, 10.058, 15.107], [3.916, 6.96, 13.624], [5.889, 4.738, 19.075], [0.117, 5.029, 15.597], [5.559, 4.777, 16.348], [7.184, 5.859, 15.245], [4.299, 2.666, 17.398], [8.599, 7.398, 14.635], [6.649, 5.34, 11.273], [6.706, 5.068, 13.412], [5.267, 3.654, 11.874], [0.81, 9.091, 11.623], [6.736, 2.884, 13.453], [3.579, 1.062, 13.991], [8.103, 3.612, 15.12], [3.031, 4.18, 15.659], [1.069, 3.321, 17.372], [0.401, 7.094, 14.738], [1.938, 1.088, 17.532], [1.61, 1.986, 14.301]]}, "notes_on_the_results": {"known_limit": "Where our DFT code holds a lanthanide's 4f shell in the core, it uses pslibrary's PAW files with an added f projector. That projector was set by agreement with VASP, so a repeat in VASP isn't wholly independent. "}, "run_times": ["melt and quench of 2 cells with the learned potential PET-MAD, 64 runs (164 atoms): 1,991 to 6,834 s each on 4 vCPUs (AMD EPYC, Intel Xeon).", "r²SCAN relaxation in our DFT code, 128 runs (164 atoms): 151 to 884 s each on 16 vCPUs (AMD EPYC, Intel Xeon).", "HSE06 single point in our DFT code, 4 runs (164 atoms): 485 to 964 s each on 16 vCPUs (AMD EPYC, Intel Xeon)."]}